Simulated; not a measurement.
{"material": "amorphous Ta₀.₈Al₀.₂O₂.₃ on GaN", "family": "amorphous insulators on GaN and silicon carbide", "design": {"channel": "GaN", "host": "Ta", "guest": "Al", "share": 0.2, "nitrogen": 0}, "what": "one periodic stack of amorphous Ta₀.₈Al₀.₂O₂.₃ and GaN(0001), with two interfaces", "formula": "Al6Ga120Ta24H18N120O78", "method": "Quenched from the melt with the learned potential PET-MAD, and partly relaxed in r²SCAN with the channel's inner planes held. The barriers use this stack's line-up, HSE06 edges for the channel, and dielectric-dependent PBE0 edges for the vibrating glass. The channel is two mirrored halves, whose backs are capped with hydrogen and face each other across a gap.", "check_against_measurements": {"summary": "Barriers for holes were compared with 18 photoemission values from three groups, mostly of simple oxides on GaN. A change of insulator within one group's values was 0.63 eV off, against 1.03 eV for predicting no change, but among the metal oxides alone it was hardly better than predicting no change. Barriers for electrons failed the same check (1.6 eV off, no better than no change), and oxynitrides, the interface's own dipole and the other properties are unchecked.", "properties": {"barrier for holes": {"bar": "missed, with an error in a change of 0.63 eV, where 0.5 was allowed and predicting no change gives 1.03", "least_change_taken_as_resolved": "0.65 eV"}}, "failed": {"barrier for electrons": "an error in a change of 1.63 eV, against a bar of 0.50 and 1.60 for predicting no change"}}, "known_limit": "Against 12 measured cases on GaN and SiC, ten of this method's conduction edges were within about 0.8 eV, as often high as low. MgO's was about 3 eV too low, and that of an oxide of Al and Ti 1.5 eV too high. So a change in the barrier for electrons between insulators was no better than predicting none.", "caveats": ["By our own rule, a cell is partly crystallised if its cations' strongest Bragg peak is over half a perfect crystal's. Glassy ones have 0.15 to 0.4 of it, and some lie between.", "The hybrid's gaps of these glasses can miss those of real films by about 2 eV either way. Silica's is 9.9 eV against a measured 8.9 (Afanas'ev and Stesmans, 2000), and MgO's barriers on GaN are 2.3 eV for holes and 0.1 for electrons, against a measured 1.2 and 2.8 (Supardan and colleagues, 2019)."], "against_photoemission": "This very pair wasn't compared. In the check's Ta₂O₅ on GaN, the insulator's conduction edge over the channel's valence edge is 0.78 eV above one group's measured value, and the barrier for holes is 0.44 eV above one group's measured value. This design may miss by another amount.", "quench_ps": 13.8, "partly_crystallised": false, "strongest_bragg_peak_of_the_cations": 0.261, "barriers_ev": {"electrons": 1.73, "holes": 0.789}, "r2scan_gap_at_one_k_point_ev": 2.26, "largest_force_left_ev_angstrom": 0.068, "structure_from_learned_potential": {"lattice_angstrom": [[9.567, 5.524, 0.0], [-9.567, 5.524, 0.0], [0.0, 0.0, 45.898]], "sites_fractional": [["Ga", 0.0028, 0.503, 0.6102], ["Ga", 0.1731, 0.8382, 0.6119], ["Ga", 0.0017, 0.0029, 0.6099], ["Ga", 0.1681, 0.333, 0.6104], ["Ga", 0.3403, 0.674, 0.611], ["Ga", 0.3328, 0.1675, 0.6107], ["Ga", 0.5009, 0.5024, 0.6098], ["Ga", 0.6698, 0.8385, 0.611], ["Ga", 0.5048, 0.0038, 0.6107], ["Ga", 0.6694, 0.3356, 0.6092], ["Ga", 0.8335, 0.6658, 0.6115], ["Ga", 0.8337, 0.1721, 0.6097], ["N", 0.171, 0.6702, 0.5981], ["N", 0.3382, 0.004, 0.597], ["N", 0.1685, 0.1675, 0.5961], ["N", 0.3337, 0.5033, 0.5977], ["N", 0.505, 0.8386, 0.5965], ["N", 0.5004, 0.3349, 0.5975], ["N", 0.6687, 0.6704, 0.5979], ["N", 0.8353, 0.0038, 0.5967], ["N", 0.6674, 0.169, 0.5958], ["N", 0.8362, 0.5027, 0.5961], ["N", 0.0022, 0.8337, 0.5986], ["N", 0.0034, 0.3368, 0.5973], ["Ga", 0.1675, 0.6675, 0.555], ["Ga", 0.3342, 0.0006, 0.5547], ["Ga", 0.167, 0.1666, 0.5542], ["Ga", 0.3331, 0.5005, 0.5548], ["Ga", 0.5009, 0.8344, 0.5544], ["Ga", 0.4997, 0.333, 0.5546], ["Ga", 0.6674, 0.6677, 0.5548], ["Ga", 0.8333, 0.0003, 0.5545], ["Ga", 0.6664, 0.1664, 0.554], ["Ga", 0.8338, 0.5005, 0.5542], ["Ga", 0.0005, 0.8331, 0.5552], ["Ga", 0.0004, 0.3337, 0.5545], ["N", 0.0, 0.5, 0.5408], ["N", 0.1667, 0.8333, 0.5408], ["N", 0.0, 0.0, 0.5408], ["N", 0.1667, 0.3333, 0.5408], ["N", 0.3333, 0.6667, 0.5408], ["N", 0.3333, 0.1667, 0.5408], ["N", 0.5, 0.5, 0.5408], ["N", 0.6667, 0.8333, 0.5408], ["N", 0.5, 0.0, 0.5408], ["N", 0.6667, 0.3333, 0.5408], ["N", 0.8333, 0.6667, 0.5408], ["N", 0.8333, 0.1667, 0.5408], ["Ga", 0.0, 0.5, 0.4981], ["Ga", 0.1667, 0.8333, 0.4981], ["Ga", 0.0, 0.0, 0.4981], ["Ga", 0.1667, 0.3333, 0.4981], ["Ga", 0.3333, 0.6667, 0.4981], ["Ga", 0.3333, 0.1667, 0.4981], ["Ga", 0.5, 0.5, 0.4981], ["Ga", 0.6667, 0.8333, 0.4981], ["Ga", 0.5, 0.0, 0.4981], ["Ga", 0.6667, 0.3333, 0.4981], ["Ga", 0.8333, 0.6667, 0.4981], ["Ga", 0.8333, 0.1667, 0.4981], ["N", 0.1667, 0.6667, 0.4842], ["N", 0.3333, 1.0, 0.4842], ["N", 0.1667, 0.1667, 0.4842], ["N", 0.3333, 0.5, 0.4842], ["N", 0.5, 0.8333, 0.4842], ["N", 0.5, 0.3333, 0.4842], ["N", 0.6667, 0.6667, 0.4842], ["N", 0.8333, 1.0, 0.4842], ["N", 0.6667, 0.1667, 0.4842], ["N", 0.8333, 0.5, 0.4842], ["N", 0.0, 0.8333, 0.4842], ["N", 1.0, 0.3333, 0.4842], ["Ga", 0.1667, 0.6667, 0.4415], ["Ga", 0.3333, 1.0, 0.4415], ["Ga", 0.1667, 0.1667, 0.4415], ["Ga", 0.3333, 0.5, 0.4415], ["Ga", 0.5, 0.8333, 0.4415], ["Ga", 0.5, 0.3333, 0.4415], ["Ga", 0.6667, 0.6667, 0.4415], ["Ga", 0.8333, 1.0, 0.4415], ["Ga", 0.6667, 0.1667, 0.4415], ["Ga", 0.8333, 0.5, 0.4415], ["Ga", 0.0, 0.8333, 0.4415], ["Ga", 1.0, 0.3333, 0.4415], ["N", 0.0, 0.5, 0.4276], ["N", 0.1667, 0.8333, 0.4276], ["N", 0.0, 0.0, 0.4276], ["N", 0.1667, 0.3333, 0.4276], ["N", 0.3333, 0.6667, 0.4276], ["N", 0.3333, 0.1667, 0.4276], ["N", 0.5, 0.5, 0.4276], ["N", 0.6667, 0.8333, 0.4276], ["N", 0.5, 0.0, 0.4276], ["N", 0.6667, 0.3333, 0.4276], ["N", 0.8333, 0.6667, 0.4276], ["N", 0.8333, 0.1667, 0.4276], ["Ga", 0.0, 0.5, 0.385], ["Ga", 0.1667, 0.8333, 0.385], ["Ga", 0.0, 0.0, 0.385], ["Ga", 0.1667, 0.3333, 0.385], ["Ga", 0.3333, 0.6667, 0.385], ["Ga", 0.3333, 0.1667, 0.385], ["Ga", 0.5, 0.5, 0.385], ["Ga", 0.6667, 0.8333, 0.385], ["Ga", 0.5, 0.0, 0.385], ["Ga", 0.6667, 0.3333, 0.385], ["Ga", 0.8333, 0.6667, 0.385], ["Ga", 0.8333, 0.1667, 0.385], ["N", 0.1667, 0.6667, 0.371], ["N", 0.3333, 1.0, 0.371], ["N", 0.1667, 0.1667, 0.371], ["N", 0.3333, 0.5, 0.371], ["N", 0.5, 0.8333, 0.371], ["N", 0.5, 0.3333, 0.371], ["N", 0.6667, 0.6667, 0.371], ["N", 0.8333, 1.0, 0.371], ["N", 0.6667, 0.1667, 0.371], ["N", 0.8333, 0.5, 0.371], ["N", 0.0, 0.8333, 0.371], ["N", 1.0, 0.3333, 0.371], ["H", 0.3333, 1.0, 0.3488], ["H", 0.1667, 0.1667, 0.3488], ["H", 0.3333, 0.5, 0.3488], ["H", 0.5, 0.8333, 0.3488], ["H", 0.6667, 0.6667, 0.3488], ["H", 0.6667, 0.1667, 0.3488], ["H", 0.8333, 0.5, 0.3488], ["H", 0.0, 0.8333, 0.3488], ["H", 1.0, 0.3333, 0.3488], ["Ga", 0.0029, 0.4964, 0.9995], ["Ga", 0.1718, 0.834, 0.9998], ["Ga", 0.0059, 0.9998, 1.0], ["Ga", 0.1652, 0.33, 0.0004], ["Ga", 0.3394, 0.6679, 0.9999], ["Ga", 0.3356, 0.1698, 0.0018], ["Ga", 0.5045, 0.5024, 0.0004], ["Ga", 0.6712, 0.8326, 0.9986], ["Ga", 0.5041, 0.0003, 0.001], ["Ga", 0.6722, 0.3377, 0.0032], ["Ga", 0.8417, 0.6705, 0.9995], ["Ga", 0.8343, 0.1652, 0.9999], ["N", 0.1702, 0.6655, 0.0131], ["N", 0.3371, 0.0022, 0.0138], ["N", 0.1685, 0.1668, 0.0151], ["N", 0.3343, 0.4987, 0.0132], ["N", 0.5045, 0.8342, 0.0146], ["N", 0.5026, 0.3361, 0.0152], ["N", 0.6728, 0.666, 0.014], ["N", 0.8376, 0.9995, 0.013], ["N", 0.6689, 0.1673, 0.0144], ["N", 0.8414, 0.5041, 0.0142], ["N", 0.0074, 0.8355, 0.0147], ["N", 0.9998, 0.33, 0.0149], ["Ga", 0.167, 0.6664, 0.056], ["Ga", 0.3336, 0.0001, 0.0565], ["Ga", 0.1664, 0.1665, 0.0569], ["Ga", 0.3333, 0.4997, 0.0562], ["Ga", 0.5009, 0.8332, 0.0566], ["Ga", 0.5, 0.334, 0.0572], ["Ga", 0.6679, 0.6668, 0.0562], ["Ga", 0.8339, 0.9997, 0.0559], ["Ga", 0.6671, 0.1663, 0.0569], ["Ga", 0.8354, 0.5017, 0.0566], ["Ga", 0.0011, 0.8338, 0.0566], ["Ga", 0.9998, 0.3328, 0.0567], ["N", 0.0, 0.5, 0.0705], ["N", 0.1667, 0.8333, 0.0705], ["N", 0.0, 0.0, 0.0705], ["N", 0.1667, 0.3333, 0.0705], ["N", 0.3333, 0.6667, 0.0705], ["N", 0.3333, 0.1667, 0.0705], ["N", 0.5, 0.5, 0.0705], ["N", 0.6667, 0.8333, 0.0705], ["N", 0.5, 0.0, 0.0705], ["N", 0.6667, 0.3333, 0.0705], ["N", 0.8333, 0.6667, 0.0705], ["N", 0.8333, 0.1667, 0.0705], ["Ga", 0.0, 0.5, 0.1132], ["Ga", 0.1667, 0.8333, 0.1132], ["Ga", 0.0, 0.0, 0.1132], ["Ga", 0.1667, 0.3333, 0.1132], ["Ga", 0.3333, 0.6667, 0.1132], ["Ga", 0.3333, 0.1667, 0.1132], ["Ga", 0.5, 0.5, 0.1132], ["Ga", 0.6667, 0.8333, 0.1132], ["Ga", 0.5, 0.0, 0.1132], ["Ga", 0.6667, 0.3333, 0.1132], ["Ga", 0.8333, 0.6667, 0.1132], ["Ga", 0.8333, 0.1667, 0.1132], ["N", 0.1667, 0.6667, 0.1271], ["N", 0.3333, 1.0, 0.1271], ["N", 0.1667, 0.1667, 0.1271], ["N", 0.3333, 0.5, 0.1271], ["N", 0.5, 0.8333, 0.1271], ["N", 0.5, 0.3333, 0.1271], ["N", 0.6667, 0.6667, 0.1271], ["N", 0.8333, 1.0, 0.1271], ["N", 0.6667, 0.1667, 0.1271], ["N", 0.8333, 0.5, 0.1271], ["N", 0.0, 0.8333, 0.1271], ["N", 1.0, 0.3333, 0.1271], ["Ga", 0.1667, 0.6667, 0.1698], ["Ga", 0.3333, 1.0, 0.1698], ["Ga", 0.1667, 0.1667, 0.1698], ["Ga", 0.3333, 0.5, 0.1698], ["Ga", 0.5, 0.8333, 0.1698], ["Ga", 0.5, 0.3333, 0.1698], ["Ga", 0.6667, 0.6667, 0.1698], ["Ga", 0.8333, 1.0, 0.1698], ["Ga", 0.6667, 0.1667, 0.1698], ["Ga", 0.8333, 0.5, 0.1698], ["Ga", 0.0, 0.8333, 0.1698], ["Ga", 1.0, 0.3333, 0.1698], ["N", 0.0, 0.5, 0.1837], ["N", 0.1667, 0.8333, 0.1837], ["N", 0.0, 0.0, 0.1837], ["N", 0.1667, 0.3333, 0.1837], ["N", 0.3333, 0.6667, 0.1837], ["N", 0.3333, 0.1667, 0.1837], ["N", 0.5, 0.5, 0.1837], ["N", 0.6667, 0.8333, 0.1837], ["N", 0.5, 0.0, 0.1837], ["N", 0.6667, 0.3333, 0.1837], ["N", 0.8333, 0.6667, 0.1837], ["N", 0.8333, 0.1667, 0.1837], ["Ga", 0.0, 0.5, 0.2263], ["Ga", 0.1667, 0.8333, 0.2263], ["Ga", 0.0, 0.0, 0.2263], ["Ga", 0.1667, 0.3333, 0.2263], ["Ga", 0.3333, 0.6667, 0.2263], ["Ga", 0.3333, 0.1667, 0.2263], ["Ga", 0.5, 0.5, 0.2263], ["Ga", 0.6667, 0.8333, 0.2263], ["Ga", 0.5, 0.0, 0.2263], ["Ga", 0.6667, 0.3333, 0.2263], ["Ga", 0.8333, 0.6667, 0.2263], ["Ga", 0.8333, 0.1667, 0.2263], ["N", 0.1667, 0.6667, 0.2403], ["N", 0.3333, 1.0, 0.2403], ["N", 0.1667, 0.1667, 0.2403], ["N", 0.3333, 0.5, 0.2403], ["N", 0.5, 0.8333, 0.2403], ["N", 0.5, 0.3333, 0.2403], ["N", 0.6667, 0.6667, 0.2403], ["N", 0.8333, 1.0, 0.2403], ["N", 0.6667, 0.1667, 0.2403], ["N", 0.8333, 0.5, 0.2403], ["N", 0.0, 0.8333, 0.2403], ["N", 1.0, 0.3333, 0.2403], ["H", 0.3333, 1.0, 0.2625], ["H", 0.1667, 0.1667, 0.2625], ["H", 0.3333, 0.5, 0.2625], ["H", 0.5, 0.8333, 0.2625], ["H", 0.6667, 0.6667, 0.2625], ["H", 0.6667, 0.1667, 0.2625], ["H", 0.8333, 0.5, 0.2625], ["H", 0.0, 0.8333, 0.2625], ["H", 1.0, 0.3333, 0.2625], ["O", 0.9762, 0.2038, 0.807], ["O", 0.6046, 0.4575, 0.9072], ["Ta", 0.5203, 0.3454, 0.9399], ["Ta", 0.1729, 0.1627, 0.9333], ["Ta", 0.8438, 0.4955, 0.6714], ["Al", 0.8367, 0.0299, 0.6656], ["O", 0.6615, 0.8073, 0.9602], ["Ta", 0.8427, 0.0366, 0.73], ["O", 0.3356, 0.7987, 0.9072], ["O", 0.9735, 0.1157, 0.6947], ["O", 0.6102, 0.9789, 0.9073], ["Ta", 0.3305, 0.001, 0.6783], ["O", 0.502, 0.9889, 0.9602], ["O", 0.0037, 0.4554, 0.9608], ["O", 0.6622, 0.3572, 0.9639], ["O", 0.8137, 0.164, 0.6499], ["O", 0.3203, 0.6643, 0.8625], ["O", 0.1698, 0.01, 0.9153], ["O", 0.7551, 0.5091, 0.8057], ["O", 0.1141, 0.4698, 0.9072], ["Ta", 0.157, 0.1663, 0.6757], ["O", 0.5031, 0.5089, 0.9589], ["O", 0.2424, 0.9813, 0.7622], ["O", 0.1399, 0.4001, 0.8433], ["O", 0.1947, 0.6964, 0.7441], ["O", 0.6833, 0.8699, 0.6516], ["O", 0.3929, 0.7181, 0.6498], ["O", 0.8231, 0.2706, 0.9121], ["O", 0.3073, 0.3319, 0.6984], ["O", 0.5216, 0.018, 0.6519], ["Al", 0.6193, 0.3051, 0.7159], ["O", 0.5025, 0.672, 0.6987], ["O", 0.8532, 0.749, 0.8397], ["Al", 0.3526, 0.834, 0.9447], ["O", 0.0496, 0.9989, 0.9607], ["O", 0.9063, 0.8224, 0.9047], ["Al", 0.8388, 0.6979, 0.8005], ["O", 0.2427, 0.9791, 0.8467], ["O", 0.9893, 0.0206, 0.6498], ["O", 0.7016, 0.0135, 0.6951], ["O", 0.9376, 0.6031, 0.706], ["O", 0.216, 0.8681, 0.6509], ["O", 0.08, 0.6138, 0.8528], ["Ta", 0.5123, 0.8313, 0.6783], ["O", 0.8035, 0.1312, 0.7593], ["Ta", 0.3111, 0.8526, 0.7688], ["O", 0.506, 0.6831, 0.9063], ["O", 0.5525, 0.5219, 0.8518], ["O", 0.7282, 0.8914, 0.8738], ["O", 0.4831, 0.4075, 0.7995], ["O", 0.2005, 0.1795, 0.8018], ["O", 0.1695, 0.3013, 0.6498], ["O", 0.5489, 0.7451, 0.8397], ["O", 0.2021, 0.0335, 0.6985], ["O", 0.0099, 0.0644, 0.8558], ["Ta", 0.1241, 0.2277, 0.8347], ["O", 0.3694, 0.6907, 0.9594], ["O", 0.5105, 0.1587, 0.6941], ["Ta", 0.031, 0.8267, 0.9341], ["O", 0.3846, 0.8745, 0.697], ["O", 0.342, 0.2118, 0.9622], ["Ta", 0.6557, 0.1243, 0.9306], ["O", 0.3034, 0.1459, 0.6512], ["Ta", 0.9904, 0.3227, 0.9337], ["Ta", 0.5247, 0.5962, 0.815], ["O", 0.9727, 0.8868, 0.7939], ["Al", 0.6715, 0.1749, 0.6707], ["Ta", 0.8961, 0.2896, 0.7854], ["O", 0.6162, 0.324, 0.7529], ["O", 0.0292, 0.0884, 0.7476], ["Ta", 0.1115, 0.0323, 0.7755], ["O", 0.3454, 0.5662, 0.8042], ["O", 0.7656, 0.8582, 0.735], ["Ta", 0.4669, 0.3697, 0.8757], ["O", 0.4843, 0.9183, 0.7591], ["O", 0.9011, 0.7065, 0.9613], ["O", 0.4729, 0.1425, 0.8051], ["O", 0.7472, 0.2725, 0.8046], ["O", 0.202, 0.8375, 0.9591], ["O", 0.6898, 0.3282, 0.6489], ["O", 0.7691, 0.3209, 0.6975], ["Ta", 0.477, 0.492, 0.6891], ["O", 0.6779, 0.6944, 0.7917], ["Ta", 0.4248, 0.0659, 0.8428], ["Ta", 0.1959, 0.5813, 0.8241], ["O", 0.8143, 0.1647, 0.9596], ["Ta", 0.1674, 0.641, 0.8892], ["Ta", 0.8817, 0.8781, 0.8675], ["O", 0.932, 0.6686, 0.7687], ["Ta", 0.6074, 0.3408, 0.7931], ["O", 0.6166, 0.4557, 0.7011], ["O", 0.5303, 0.1885, 0.9216], ["O", 0.0384, 0.1881, 0.9137], ["O", 0.9294, 0.4017, 0.7489], ["O", 0.2743, 0.7706, 0.8059], ["O", 0.3452, 0.303, 0.9127], ["Al", 0.5172, 0.6719, 0.944], ["O", 0.9891, 0.5048, 0.6507], ["O", 0.0507, 0.4818, 0.7971], ["O", 0.1284, 0.291, 0.961], ["O", 0.4901, 0.4958, 0.6502], ["Ta", 0.9974, 0.5899, 0.7435], ["O", 0.519, 0.2431, 0.863], ["O", 0.4932, 0.9527, 0.8562], ["Ta", 0.5182, 0.8087, 0.8764], ["O", 0.0613, 0.7021, 0.9108], ["O", 0.2914, 0.2851, 0.8565], ["O", 0.8129, 0.6238, 0.651]]}, "structure_after_r2scan": {"lattice_angstrom": [[9.567, 5.524, 0.0], [-9.567, 5.524, 0.0], [0.0, 0.0, 45.898]], "sites_fractional": [["Ga", 0.9993, 0.501, 0.6108], ["Ga", 0.1695, 0.8365, 0.6119], ["Ga", 0.9982, 0.0013, 0.6102], ["Ga", 0.1651, 0.3313, 0.6106], ["Ga", 0.3372, 0.6723, 0.611], ["Ga", 0.3289, 0.1658, 0.6111], ["Ga", 0.4978, 0.5004, 0.6109], ["Ga", 0.6662, 0.8373, 0.6115], ["Ga", 0.5011, 0.003, 0.6109], ["Ga", 0.6663, 0.3336, 0.61], ["Ga", 0.8299, 0.6632, 0.6121], ["Ga", 0.8304, 0.1711, 0.6098], ["N", 0.1677, 0.6683, 0.5982], ["N", 0.3347, 0.0028, 0.597], ["N", 0.1652, 0.1658, 0.5961], ["N", 0.3315, 0.5017, 0.5978], ["N", 0.5021, 0.8378, 0.5966], ["N", 0.4976, 0.3335, 0.5979], ["N", 0.6654, 0.6688, 0.5984], ["N", 0.8318, 0.0024, 0.5967], ["N", 0.6642, 0.1678, 0.5958], ["N", 0.8331, 0.5006, 0.5964], ["N", 0.9984, 0.8317, 0.5988], ["N", 0.0007, 0.3357, 0.5973], ["Ga", 0.1669, 0.667, 0.5552], ["Ga", 0.3339, 0.0006, 0.5548], ["Ga", 0.1667, 0.1665, 0.5543], ["Ga", 0.3329, 0.5003, 0.5549], ["Ga", 0.5008, 0.8345, 0.5545], ["Ga", 0.4995, 0.3329, 0.555], ["Ga", 0.6669, 0.6674, 0.5552], ["Ga", 0.8329, 0.0002, 0.5546], ["Ga", 0.666, 0.1664, 0.5541], ["Ga", 0.8334, 0.5002, 0.5545], ["Ga", 0.9998, 0.8328, 0.5554], ["Ga", 0.0002, 0.3337, 0.5547], ["N", 0.0, 0.5, 0.5408], ["N", 0.1667, 0.8333, 0.5408], ["N", 0.0, 0.0, 0.5408], ["N", 0.1667, 0.3333, 0.5408], ["N", 0.3333, 0.6667, 0.5408], ["N", 0.3333, 0.1667, 0.5408], ["N", 0.5, 0.5, 0.5408], ["N", 0.6667, 0.8333, 0.5408], ["N", 0.5, 0.0, 0.5408], ["N", 0.6667, 0.3333, 0.5408], ["N", 0.8333, 0.6667, 0.5408], ["N", 0.8333, 0.1667, 0.5408], ["Ga", 0.0, 0.5, 0.4981], ["Ga", 0.1667, 0.8333, 0.4981], ["Ga", 0.0, 0.0, 0.4981], ["Ga", 0.1667, 0.3333, 0.4981], ["Ga", 0.3333, 0.6667, 0.4981], ["Ga", 0.3333, 0.1667, 0.4981], ["Ga", 0.5, 0.5, 0.4981], ["Ga", 0.6667, 0.8333, 0.4981], ["Ga", 0.5, 0.0, 0.4981], ["Ga", 0.6667, 0.3333, 0.4981], ["Ga", 0.8333, 0.6667, 0.4981], ["Ga", 0.8333, 0.1667, 0.4981], ["N", 0.1667, 0.6667, 0.4842], ["N", 0.3333, 1.0, 0.4842], ["N", 0.1667, 0.1667, 0.4842], ["N", 0.3333, 0.5, 0.4842], ["N", 0.5, 0.8333, 0.4842], ["N", 0.5, 0.3333, 0.4842], ["N", 0.6667, 0.6667, 0.4842], ["N", 0.8333, 1.0, 0.4842], ["N", 0.6667, 0.1667, 0.4842], ["N", 0.8333, 0.5, 0.4842], ["N", 0.0, 0.8333, 0.4842], ["N", 1.0, 0.3333, 0.4842], ["Ga", 0.1667, 0.6667, 0.4415], ["Ga", 0.3333, 1.0, 0.4415], ["Ga", 0.1667, 0.1667, 0.4415], ["Ga", 0.3333, 0.5, 0.4415], ["Ga", 0.5, 0.8333, 0.4415], ["Ga", 0.5, 0.3333, 0.4415], ["Ga", 0.6667, 0.6667, 0.4415], ["Ga", 0.8333, 1.0, 0.4415], ["Ga", 0.6667, 0.1667, 0.4415], ["Ga", 0.8333, 0.5, 0.4415], ["Ga", 0.0, 0.8333, 0.4415], ["Ga", 1.0, 0.3333, 0.4415], ["N", 0.0, 0.5, 0.4276], ["N", 0.1667, 0.8333, 0.4276], ["N", 0.0, 0.0, 0.4276], ["N", 0.1667, 0.3333, 0.4276], ["N", 0.3333, 0.6667, 0.4276], ["N", 0.3333, 0.1667, 0.4276], ["N", 0.5, 0.5, 0.4276], ["N", 0.6667, 0.8333, 0.4276], ["N", 0.5, 0.0, 0.4276], ["N", 0.6667, 0.3333, 0.4276], ["N", 0.8333, 0.6667, 0.4276], ["N", 0.8333, 0.1667, 0.4276], ["Ga", 0.0, 0.5, 0.385], ["Ga", 0.1667, 0.8333, 0.385], ["Ga", 0.0, 0.0, 0.385], ["Ga", 0.1667, 0.3333, 0.385], ["Ga", 0.3333, 0.6667, 0.385], ["Ga", 0.3333, 0.1667, 0.385], ["Ga", 0.5, 0.5, 0.385], ["Ga", 0.6667, 0.8333, 0.385], ["Ga", 0.5, 0.0, 0.385], ["Ga", 0.6667, 0.3333, 0.385], ["Ga", 0.8333, 0.6667, 0.385], ["Ga", 0.8333, 0.1667, 0.385], ["N", 0.1667, 0.6667, 0.371], ["N", 0.3333, 1.0, 0.371], ["N", 0.1667, 0.1667, 0.371], ["N", 0.3333, 0.5, 0.371], ["N", 0.5, 0.8333, 0.371], ["N", 0.5, 0.3333, 0.371], ["N", 0.6667, 0.6667, 0.371], ["N", 0.8333, 1.0, 0.371], ["N", 0.6667, 0.1667, 0.371], ["N", 0.8333, 0.5, 0.371], ["N", 0.0, 0.8333, 0.371], ["N", 1.0, 0.3333, 0.371], ["H", 0.3333, 1.0, 0.3488], ["H", 0.1667, 0.1667, 0.3488], ["H", 0.3333, 0.5, 0.3488], ["H", 0.5, 0.8333, 0.3488], ["H", 0.6667, 0.6667, 0.3488], ["H", 0.6667, 0.1667, 0.3488], ["H", 0.8333, 0.5, 0.3488], ["H", 0.0, 0.8333, 0.3488], ["H", 1.0, 0.3333, 0.3488], ["Ga", 0.9995, 0.4943, 0.9995], ["Ga", 0.168, 0.8328, 0.0], ["Ga", 0.0025, 0.998, 0.0004], ["Ga", 0.1612, 0.3277, 0.0003], ["Ga", 0.3358, 0.6664, 0.0004], ["Ga", 0.3327, 0.1682, 0.0014], ["Ga", 0.5019, 0.5001, 1.0], ["Ga", 0.667, 0.8305, 0.9985], ["Ga", 0.5006, 0.9986, 0.0012], ["Ga", 0.668, 0.3339, 0.0019], ["Ga", 0.8376, 0.6692, 0.9999], ["Ga", 0.8305, 0.1631, 0.9999], ["N", 0.1666, 0.6638, 0.0132], ["N", 0.3341, 0.0011, 0.0138], ["N", 0.1662, 0.1654, 0.015], ["N", 0.3318, 0.4968, 0.0129], ["N", 0.5014, 0.833, 0.0147], ["N", 0.5005, 0.3345, 0.0147], ["N", 0.669, 0.6641, 0.014], ["N", 0.8341, 0.9975, 0.0129], ["N", 0.6658, 0.1655, 0.0144], ["N", 0.8362, 0.5008, 0.0135], ["N", 0.0041, 0.8336, 0.0148], ["N", 0.9966, 0.328, 0.0149], ["Ga", 0.1665, 0.6661, 0.0561], ["Ga", 0.3333, 0.0001, 0.0565], ["Ga", 0.1662, 0.1665, 0.0569], ["Ga", 0.333, 0.4994, 0.0561], ["Ga", 0.5007, 0.8333, 0.0566], ["Ga", 0.5, 0.334, 0.0569], ["Ga", 0.6673, 0.6666, 0.0562], ["Ga", 0.8333, 0.9995, 0.0559], ["Ga", 0.6667, 0.1663, 0.0568], ["Ga", 0.8343, 0.5009, 0.0563], ["Ga", 0.0007, 0.8335, 0.0567], ["Ga", 0.9994, 0.3325, 0.0567], ["N", 0.0, 0.5, 0.0705], ["N", 0.1667, 0.8333, 0.0705], ["N", 0.0, 0.0, 0.0705], ["N", 0.1667, 0.3333, 0.0705], ["N", 0.3333, 0.6667, 0.0705], ["N", 0.3333, 0.1667, 0.0705], ["N", 0.5, 0.5, 0.0705], ["N", 0.6667, 0.8333, 0.0705], ["N", 0.5, 0.0, 0.0705], ["N", 0.6667, 0.3333, 0.0705], ["N", 0.8333, 0.6667, 0.0705], ["N", 0.8333, 0.1667, 0.0705], ["Ga", 0.0, 0.5, 0.1132], ["Ga", 0.1667, 0.8333, 0.1132], ["Ga", 0.0, 0.0, 0.1132], ["Ga", 0.1667, 0.3333, 0.1132], ["Ga", 0.3333, 0.6667, 0.1132], ["Ga", 0.3333, 0.1667, 0.1132], ["Ga", 0.5, 0.5, 0.1132], ["Ga", 0.6667, 0.8333, 0.1132], ["Ga", 0.5, 0.0, 0.1132], ["Ga", 0.6667, 0.3333, 0.1132], ["Ga", 0.8333, 0.6667, 0.1132], ["Ga", 0.8333, 0.1667, 0.1132], ["N", 0.1667, 0.6667, 0.1271], ["N", 0.3333, 1.0, 0.1271], ["N", 0.1667, 0.1667, 0.1271], ["N", 0.3333, 0.5, 0.1271], ["N", 0.5, 0.8333, 0.1271], ["N", 0.5, 0.3333, 0.1271], ["N", 0.6667, 0.6667, 0.1271], ["N", 0.8333, 1.0, 0.1271], ["N", 0.6667, 0.1667, 0.1271], ["N", 0.8333, 0.5, 0.1271], ["N", 0.0, 0.8333, 0.1271], ["N", 1.0, 0.3333, 0.1271], ["Ga", 0.1667, 0.6667, 0.1698], ["Ga", 0.3333, 1.0, 0.1698], ["Ga", 0.1667, 0.1667, 0.1698], ["Ga", 0.3333, 0.5, 0.1698], ["Ga", 0.5, 0.8333, 0.1698], ["Ga", 0.5, 0.3333, 0.1698], ["Ga", 0.6667, 0.6667, 0.1698], ["Ga", 0.8333, 1.0, 0.1698], ["Ga", 0.6667, 0.1667, 0.1698], ["Ga", 0.8333, 0.5, 0.1698], ["Ga", 0.0, 0.8333, 0.1698], ["Ga", 1.0, 0.3333, 0.1698], ["N", 0.0, 0.5, 0.1837], ["N", 0.1667, 0.8333, 0.1837], ["N", 0.0, 0.0, 0.1837], ["N", 0.1667, 0.3333, 0.1837], ["N", 0.3333, 0.6667, 0.1837], ["N", 0.3333, 0.1667, 0.1837], ["N", 0.5, 0.5, 0.1837], ["N", 0.6667, 0.8333, 0.1837], ["N", 0.5, 0.0, 0.1837], ["N", 0.6667, 0.3333, 0.1837], ["N", 0.8333, 0.6667, 0.1837], ["N", 0.8333, 0.1667, 0.1837], ["Ga", 0.0, 0.5, 0.2263], ["Ga", 0.1667, 0.8333, 0.2263], ["Ga", 0.0, 0.0, 0.2263], ["Ga", 0.1667, 0.3333, 0.2263], ["Ga", 0.3333, 0.6667, 0.2263], ["Ga", 0.3333, 0.1667, 0.2263], ["Ga", 0.5, 0.5, 0.2263], ["Ga", 0.6667, 0.8333, 0.2263], ["Ga", 0.5, 0.0, 0.2263], ["Ga", 0.6667, 0.3333, 0.2263], ["Ga", 0.8333, 0.6667, 0.2263], ["Ga", 0.8333, 0.1667, 0.2263], ["N", 0.1667, 0.6667, 0.2403], ["N", 0.3333, 1.0, 0.2403], ["N", 0.1667, 0.1667, 0.2403], ["N", 0.3333, 0.5, 0.2403], ["N", 0.5, 0.8333, 0.2403], ["N", 0.5, 0.3333, 0.2403], ["N", 0.6667, 0.6667, 0.2403], ["N", 0.8333, 1.0, 0.2403], ["N", 0.6667, 0.1667, 0.2403], ["N", 0.8333, 0.5, 0.2403], ["N", 0.0, 0.8333, 0.2403], ["N", 1.0, 0.3333, 0.2403], ["H", 0.3333, 1.0, 0.2625], ["H", 0.1667, 0.1667, 0.2625], ["H", 0.3333, 0.5, 0.2625], ["H", 0.5, 0.8333, 0.2625], ["H", 0.6667, 0.6667, 0.2625], ["H", 0.6667, 0.1667, 0.2625], ["H", 0.8333, 0.5, 0.2625], ["H", 0.0, 0.8333, 0.2625], ["H", 1.0, 0.3333, 0.2625], ["O", 0.95, 0.2049, 0.8072], ["O", 0.5871, 0.4366, 0.9038], ["Ta", 0.5083, 0.3355, 0.9382], ["Ta", 0.1603, 0.1556, 0.9334], ["Ta", 0.8378, 0.4908, 0.6724], ["Al", 0.8288, 0.0287, 0.6655], ["O", 0.6502, 0.8011, 0.9603], ["Ta", 0.8257, 0.0496, 0.7299], ["O", 0.3231, 0.7916, 0.9078], ["O", 0.9597, 0.1137, 0.6944], ["O", 0.5951, 0.9714, 0.9081], ["Ta", 0.3207, 0.9965, 0.6785], ["O", 0.4908, 0.9862, 0.9604], ["O", 0.992, 0.4486, 0.961], ["O", 0.6449, 0.3288, 0.962], ["O", 0.8058, 0.162, 0.6495], ["O", 0.3007, 0.6555, 0.8632], ["O", 0.1558, 0.0027, 0.9152], ["O", 0.723, 0.4995, 0.8035], ["O", 0.1013, 0.4597, 0.9081], ["Ta", 0.1463, 0.1627, 0.6761], ["O", 0.5, 0.5024, 0.9581], ["O", 0.1971, 0.9764, 0.7605], ["O", 0.1198, 0.3963, 0.8439], ["O", 0.1679, 0.7165, 0.7523], ["O", 0.676, 0.8682, 0.6521], ["O", 0.3864, 0.7148, 0.6497], ["O", 0.81, 0.2641, 0.9122], ["O", 0.2921, 0.3276, 0.6989], ["O", 0.5107, 0.017, 0.6518], ["Al", 0.6039, 0.2979, 0.7178], ["O", 0.4915, 0.6678, 0.699], ["O", 0.8229, 0.7375, 0.8381], ["Al", 0.3419, 0.8301, 0.9452], ["O", 0.0393, 0.9941, 0.961], ["O", 0.8935, 0.8117, 0.9038], ["Al", 0.8031, 0.6959, 0.7987], ["O", 0.2155, 0.9631, 0.852], ["O", 0.9803, 0.0171, 0.6498], ["O", 0.6865, 0.0202, 0.6941], ["O", 0.9325, 0.6029, 0.7059], ["O", 0.2069, 0.8639, 0.6508], ["O", 0.0595, 0.6083, 0.8554], ["Ta", 0.5025, 0.8266, 0.6788], ["O", 0.7803, 0.1407, 0.759], ["Ta", 0.3055, 0.8877, 0.7746], ["O", 0.4879, 0.6729, 0.9069], ["O", 0.5103, 0.5101, 0.8534], ["O", 0.7041, 0.8726, 0.875], ["O", 0.4491, 0.3888, 0.8021], ["O", 0.1707, 0.1693, 0.8037], ["O", 0.1601, 0.2973, 0.6497], ["O", 0.5253, 0.7387, 0.8395], ["O", 0.1892, 0.0287, 0.6978], ["O", 0.9756, 0.0534, 0.8557], ["Ta", 0.0958, 0.2211, 0.836], ["O", 0.3608, 0.6872, 0.9598], ["O", 0.4983, 0.1534, 0.6949], ["Ta", 0.0174, 0.8213, 0.9341], ["O", 0.3718, 0.8669, 0.6962], ["O", 0.3338, 0.2054, 0.9616], ["Ta", 0.641, 0.1205, 0.9304], ["O", 0.2942, 0.143, 0.6513], ["Ta", 0.9753, 0.3125, 0.9344], ["Ta", 0.4892, 0.5859, 0.8156], ["O", 0.9285, 0.8851, 0.7925], ["Al", 0.6615, 0.1691, 0.6718], ["Ta", 0.8643, 0.2894, 0.7877], ["O", 0.5823, 0.3048, 0.7552], ["O", 0.0092, 0.1056, 0.7478], ["Ta", 0.0752, 0.031, 0.7756], ["O", 0.3134, 0.5558, 0.8038], ["O", 0.7475, 0.8718, 0.7353], ["Ta", 0.4418, 0.3486, 0.8734], ["O", 0.4542, 0.9205, 0.7557], ["O", 0.8865, 0.7026, 0.9613], ["O", 0.4065, 0.0687, 0.7999], ["O", 0.7043, 0.2513, 0.8073], ["O", 0.1917, 0.8345, 0.9594], ["O", 0.6822, 0.3234, 0.6497], ["O", 0.7562, 0.3173, 0.699], ["Ta", 0.4643, 0.4862, 0.6901], ["O", 0.636, 0.6771, 0.7905], ["Ta", 0.3896, 0.037, 0.8411], ["Ta", 0.1719, 0.5821, 0.8253], ["O", 0.8045, 0.1584, 0.9596], ["Ta", 0.1521, 0.6314, 0.891], ["Ta", 0.859, 0.8649, 0.8671], ["O", 0.8889, 0.6665, 0.7673], ["Ta", 0.5775, 0.3286, 0.7956], ["O", 0.6009, 0.4488, 0.7033], ["O", 0.5119, 0.1768, 0.9181], ["O", 0.0252, 0.1799, 0.9139], ["O", 0.9086, 0.4113, 0.7524], ["O", 0.2617, 0.7744, 0.8095], ["O", 0.3329, 0.2925, 0.9122], ["Al", 0.5064, 0.6652, 0.9443], ["O", 0.9812, 0.4977, 0.6512], ["O", 0.0152, 0.4795, 0.8014], ["O", 0.1192, 0.2855, 0.9612], ["O", 0.4814, 0.4897, 0.6511], ["Ta", 0.9789, 0.6005, 0.7457], ["O", 0.4944, 0.2379, 0.8503], ["O", 0.4739, 0.9462, 0.8581], ["Ta", 0.4975, 0.7993, 0.8778], ["O", 0.0479, 0.6918, 0.913], ["O", 0.2576, 0.2649, 0.8586], ["O", 0.8047, 0.6162, 0.6513]]}, "definitions": "The barrier for holes is the channel's valence edge less the insulator's, and that for electrons is the insulator's conduction edge less the channel's. By our own rule, the glass's valence edge passes over one filled level for every 20 anions, which in oxides usually puts it 0.2 to 0.7 eV under the highest, and with nitrogen can put it further. Its conduction edge passes over up to as many empty levels that are spread over fewer than ten atoms.", "run_times": ["r²SCAN and HSE06 on the channel's crystal (4 atoms): 11 s on 16 vCPUs (Intel Xeon).", "melt, quench and vibrations of the glass with PET-MAD, 6 runs (99 atoms): 953 to 1,958 s each on 4 vCPUs (AMD EPYC, Intel Xeon).", "r²SCAN relaxation of the glass in the DFT code, 6 runs (99 atoms): 158 to 726 s each on 16 vCPUs (AMD EPYC, Intel Xeon).", "levels of the glass in the DFT code, once with HSE06 and twice with dielectric-dependent PBE0, 6 runs (99 atoms): 234 to 569 s each on 16 vCPUs (AMD EPYC, Intel Xeon).", "melt and quench of the insulator on the channel with PET-MAD, 10 runs (276 atoms): 786 to 1,483 s each on 16 vCPUs (AMD EPYC, Intel Xeon).", "r²SCAN relaxation of the stack in the DFT code, 10 runs (366 atoms): 371 to 963 s each on 16 vCPUs (AMD EPYC, Intel Xeon)."]}